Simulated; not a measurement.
{"formula": "Sr3AlP3", "space_group": "Cmce", "property": "electronic permittivity and Born charges", "method": {"name": "HSE06 perturbation theory, with the ions held, on the structure from r²SCAN+rVV10", "program": "dft", "known_error": "In our tests of HSE06 on 19 crystals without moments, the electronic permittivity was typically 2% from the measured one, and at worst 35% too low."}, "notes": ["The indices and the reflectance, at normal incidence, hold well below the gap and above the vibrations, and the polarisability is by Clausius and Mossotti's relation. A single permittivity is a mean over directions, and the single index and the reflectance follow from the mean electronic permittivity. The principal indices are listed lowest first, and the birefringence is their spread.", "Tensors have x along a and y in the plane of a and b, and a Born tensor is that of the atom at its site's listed position, with a row for each direction of the field. An element's sites are numbered in the structure's order.", "The structure's stability wasn't tested in HSE06.", "The remaining notes are on the crystal's structure and ground state.", "The gap in r²SCAN+rVV10 is typically 20 to 30% too narrow, by our tests."], "caution": "Some of these results are doubtful; see the notes after them.", "values": {"electronic_permittivity": 6.9, "refractive_index": 2.63, "principal_refractive_indices": [2.585, 2.617, 2.676], "birefringence": 0.091, "reflectance_below_the_gap": 0.201, "electronic_polarisability_Å3_per_formula_unit": 29.4, "electronic_permittivity_tensor": [[7.16, 0, 0], [0, 6.68, 0], [0, 0, 6.85]], "born_charges_e": [{"site": "Sr1", "mean": 2.26, "tensor": [[2.04, 0, 0], [0, 2.33, -0.46], [0, -0.14, 2.42]]}, {"site": "Sr2", "mean": 2.44, "tensor": [[2.56, -0.04, 0.03], [-0.36, 2.41, 0.35], [-0.03, 0.06, 2.36]]}, {"site": "Al", "mean": 2.05, "tensor": [[2.56, 0, 0], [0, 1.76, -0.36], [0, -0.47, 1.83]]}, {"site": "P1", "mean": -2.88, "tensor": [[-3.14, 0, 0], [0, -2.87, 0.56], [0, 0.59, -2.64]]}, {"site": "P2", "mean": -3.15, "tensor": [[-3.29, -0.29, -0.48], [-0.28, -3.01, -0.34], [-0.48, -0.34, -3.16]]}]}, "structure": {"cell": {"a": 18.642, "b": 6.435, "c": 12.372}, "sites": [["Sr", "8f", 0, 0.1688, 0.1529], ["Sr", "16g", 0.1772, 0.1848, 0.8684], ["Al", "8d", 0.4159, 0, 0], ["P", "8f", 0, 0.2075, 0.4003], ["P", "16g", 0.1576, 0.2004, 0.6189]], "relaxed_in": "r²SCAN+rVV10", "starting_structure": "a calculated one from the Alexandria database"}, "ground_state": {"method": "r²SCAN+rVV10", "program": "dft", "energy_above_hull_meV_per_atom": 0, "magnetic_order": "none"}, "notes_on_the_results": {"notes": ["Where the gap without exact exchange is narrow or closed, as it is here, HSE06's electronic permittivity can be far off.", "The remaining notes are on the crystal's structure and ground state.", "Learned potentials relaxed some other structures of this formula and put them higher, and DFT didn't calculate them, so one may still be lower."]}, "run_times": {"this_property": ["HSE06 single point (28 atoms, 12 k-points): 46 s on 16 vCPUs (Intel Xeon).", "HSE06 DFPT permittivity and Born charges with their ground state (28 atoms, 12 k-points, further k-points of its own for the field's response): 9.5 min on 32 vCPUs (Intel Xeon).", "Together these used 5.3 vCPU-hours."]}}